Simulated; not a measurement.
{"formula": "IrGe", "space_group": "Pnma", "property": "relaxed structure and ground state", "method": {"name": "LAK", "program": "VASP 6.6.1", "in_general": "The crystal is relaxed with density functional theory in VASP, a plane-wave PAW code, using LAK, a meta-GGA functional, with spin. DFT starts from a learned potential's guess (PET-MAD or PET-OMat) where that lies near the starting structure, and from the starting structure too where the guess goes far. A few collinear magnetic orders are tried wherever a moment survives, and the relaxation keeps the starting symmetry unless such an order lowers it. All this is at 0 K, for perfectly ordered crystals, without zero-point energy, spin–orbit coupling, a Hubbard U or long-range dispersion forces. VASP gives the energies, forces and stresses, and our own optimiser moves the atoms and the cell, with the stress corrected for the finite cutoff."}, "structure": {"cell": {"a": 5.633, "b": 3.609, "c": 6.358}, "sites": [["Ir", "4c", -0.0033, 0.25, 0.2119], ["Ge", "4c", 0.1928, 0.25, 0.5773]], "relaxed_in": "LAK", "starting_structure": "a measured one from the Crystallography Open Database", "before_relaxation": {"space_group": "Pnma", "cell": {"a": 5.611, "b": 3.49, "c": 6.281}, "sites": [["Ir", "4c", 0.01, 0.25, 0.192], ["Ge", "4c", 0.185, 0.25, 0.59]]}}, "values": {"volume_Å3_per_atom": 16.15, "density_g_per_cm3": 13.61, "formation_energy_eV_per_atom": -0.329, "band_gap_eV": 0.0, "magnetic_order": "none"}, "measured": ["Measured at an unlisted temperature: a = 5.611 Å, b = 3.490 Å and c = 6.281 Å (Wyckoff, Crystal Structures, volume 1, 1963; COD 9008933). The relaxed volume is 5.1% larger. In the measured cell, the relaxed fractional coordinates put every atom within 0.15 Å of its measured place."], "notes_on_the_results": {"notes": ["Relaxed IrGe: space group Pnma, 8 atoms in the primitive cell, 16.15 Å³ per atom, 13.61 g/cm³", "Neighbours: Ir has 6 Ge at 2.49 to 2.65 Å and 2 Ir at 2.86 Å. Ge has 6 Ir at 2.49 to 2.65 Å. The shortest Ge–Ge distance is 2.99 Å.", "Formation energy: −0.329 eV per atom, from fcc Ir (space group Fm-3m) and Ge (space group Fd-3m).", "Magnetism: no moments. No lower state came from starting with parallel spins.", "Band gap (LAK): none, so it is a metal. The density of states at the Fermi level, averaged over about 0.1 eV, is 0.52 per eV per atom."]}, "run_times": {"this_calculation": ["VASP, LAK single point, 3 runs (8 atoms, light settings): from 80 s (54 k-points, spin-polarised) to 3.8 min (200 k-points, spin-polarised) on 4 vCPUs (Intel Xeon), summing to 6.8 min.", "VASP, LAK single point (8 atoms, 360 k-points): 96 s on 16 vCPUs (AMD EPYC).", "The learned potential PET-OMat, finite-difference Hessian to precondition DFT's relaxation, 2 runs (8 atoms): 8 to 9 s each on 4 vCPUs.", "VASP, LAK relaxation, 2 runs (8 atoms, 6 steps): 6.0 min (168 k-points) and 8.9 min (360 k-points) on 16 vCPUs (AMD EPYC).", "VASP, LAK single point with band energies (8 atoms, 360 k-points, bands at 176 k-points): 4.3 min on 16 vCPUs (AMD EPYC).", "Together these used 6.0 vCPU-hours."]}}